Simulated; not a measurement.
{"formula": "Mg14CdZnO16", "space_group": "P4/mmm", "property": "vacancy", "of": {"defect": "Cd vacancy", "charge": 0}, "method": {"name": "r²SCAN supercell, relaxed in a fixed cell", "program": "dft", "known_error": "In 25 pure metals the vacancy's energy was 0.3 eV from the measured one on average and up to 1.1 eV off, and five vacancies other than O's in compounds with a gap were 0.2 to 1.1 eV too low; no alloy or metallic compound was checked, and of magnetic compounds only two oxides, whose O vacancies were 0.3 and 0.9 eV too high."}, "notes": ["It is in a supercell of 128 atoms that repeats every 12.0 Å.", "In the compound the chemical potential of Cd is at most its element's, and wherever it is lower, the vacancy costs less by as much.", "Only the neutral defect was calculated, though in a crystal with a gap a charged one may cost less.", "The remaining notes are on the crystal's structure and ground state.", "The gap in r²SCAN is typically 20 to 30% too narrow, by our tests."], "caution": "Some of these results are doubtful; see the notes after them.", "structure": {"cell": {"a": 8.503, "c": 4.259}, "sites": [["Mg", "2e", 0, 0.5, 0.5], ["Mg", "4k", 0.2526, 0.2526, 0.5], ["Mg", "4l", 0.2554, 0, 0], ["Mg", "4n", 0.2507, 0.5, 0], ["Cd", "1b", 0, 0, 0.5], ["Zn", "1d", 0.5, 0.5, 0.5], ["O", "1a", 0, 0, 0], ["O", "1c", 0.5, 0.5, 0], ["O", "2f", 0, 0.5, 0], ["O", "4j", 0.2499, 0.2499, 0], ["O", "4m", 0.265, 0, 0.5], ["O", "4o", 0.2495, 0.5, 0.5]], "relaxed_in": "r²SCAN", "starting_structure": "a calculated one from the Materials Project"}, "values": {"formation_energy_with_its_atom_put_in_its_element_eV": 2.88, "the_same_with_no_atom_moved_eV": 4.4, "element_as": "hcp Cd (space group P6_3/mmc)", "change_of_net_moment_muB": null}, "ground_state": {"method": "r²SCAN", "program": "dft", "energy_above_hull_meV_per_atom": 37, "magnetic_order": "none"}, "notes_on_the_results": {"notes": ["Relaxing moves the nearest atoms: 6 O by 0.01 Å outwards.", "It has no moment. A state with 1.7 μB lies 0.08 eV lower in this cell. It was set aside, since it lies higher once each has its estimated correction for band filling. That estimate is rough for such a vacancy, so its moment is unsure. The crystal's gap in r²SCAN is 3.64 eV, and the vacancy leaves 2.0 holes in the valence band or near it. Electrons or holes crowd the band of so small a cell, and an estimate of that, 0.98 eV, has been taken off the energy. Even so, the vacancy's energy can lie 0.5 eV from a lone one's.", "Many real oxides, nitrides and halides trap a hole on one or two anions beside a cation's vacancy, and a functional without exact exchange tends to spread it. So such a vacancy's empty levels may lie much deeper in the gap, and nothing here shows that it is a shallow acceptor.", "A learned potential (PET-OMat) gave DFT its first guess, and found no other low minimum by pushing the atoms around this vacancy. Two further starting structures for DFT had a new bond between two of the vacancy's anions. Those gave no clearly lower form. Also relaxed: the same site from a starting structure with bonded anions, 3.13 eV higher (its largest move is O's 0.82 Å and its shortest new contact is O–O at 1.58 Å); the same site from a starting structure with bonded anions, 3.89 eV higher (its largest move is O's 0.81 Å and its shortest new contact is O–O at 1.58 Å)."]}, "run_times": {"this_property": ["The learned potential PET-OMat, relaxations of a supercell with a vacancy (127 atoms, 1 defect position): 84 s on 16 vCPUs (Intel Xeon).", "r²SCAN relaxation in a fixed cell, 5 runs (2×2×2 k-mesh): from 25 s (128 atoms, 4 steps) to 74 s (127 atoms, 9 steps) on 16 vCPUs (AMD EPYC), summing to 4.1 min.", "r²SCAN single point, 8 runs (127 atoms): from 19 s (2×2×2 k-mesh) to 49 s (2×2×2 k-mesh, spin-polarised) on 16 vCPUs (AMD EPYC), summing to 5.3 min.", "r²SCAN single point, 2 runs (32 atoms): 13 s (32 k-points) and 17 s (64 k-points) on 4 vCPUs (AMD EPYC).", "Together these used 2.9 vCPU-hours.", "Its runs, timed or not, include those on the perfect crystal, but not any shared ones behind its element's energy."]}}